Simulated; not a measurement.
{"formula": "CoZr6N4", "space_group": "Cmcm", "property": "altermagnetism and spin splitting", "method": {"name": "r²SCAN", "program": "dft", "known_error": "Its classing of a given order agreed with a second analysis for all 137 antiferromagnets in our tests, so it is as sure as the calculated order and structure."}, "notes": ["The remaining notes are on the crystal's structure and ground state.", "r²SCAN can give a metal moments that are too large, or that the real one lacks, and can choose the wrong order."], "caution": "The crystal's structure or ground state is in some doubt; see the notes after the results.", "values": {"is_altermagnet": false, "largest_spin_moment_within_a_sphere_μB": 0.84}, "structure": {"cell": {"a": 3.264, "b": 10.962, "c": 17.109}, "sites": [["Co", "4c", 0, 0.1598, 0.25], ["Zr", "4a", 0, 0, 0], ["Zr", "4c", 0, 0.8389, 0.25], ["Zr", "8f", 0, 0.2748, 0.0805], ["Zr", "8f", 0, 0.4583, 0.6552], ["N", "8f", 0, 0.094, 0.6205], ["N", "8f", 0, 0.3627, 0.5394]], "relaxed_in": "r²SCAN", "starting_structure": "a calculated one from the Alexandria database"}, "ground_state": {"method": "r²SCAN", "program": "dft", "energy_above_hull_meV_per_atom": 0, "magnetic_order": "antiferromagnetic", "kind_of_order_is_decided_in_this_method": false}, "notes_on_the_results": {"notes": ["In the calculated order, spins are parallel out to 7.35 Å, and opposed in all of the Co–Co pairs at 8.93 Å and in all at 9.24 Å. The real crystal's pattern can be another.", "It isn't an altermagnet, since an inversion takes one spin's atoms to the other's, which makes the two spins' bands the same at every k-point. None of the orders that were searched is one.", "The remaining notes are on the crystal's structure and ground state.", "The magnetic order is undecided, since the lowest states are too close to rank with confidence."]}}